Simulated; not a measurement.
{"formula": "Ta2AlC", "space_group": "P6_3/mmc", "property": "surface energy and work function", "of": {"face": "(1 0 -1 1)", "termination": "half a plane of C, with Al at 0.22 Å beneath it as cut"}, "method": {"name": "r²SCAN on a slab", "program": "dft", "known_error": "In our r²SCAN tests, work functions were 0.2 eV too low on average and up to 0.7 (37 faces of 16 crystals), and five elements' mean surface energies within 21% of measurement; compounds' are untested."}, "notes": ["The surface stress is rough: in our test on one face of a metal, it went from 0.8 to 1.9 N/m with the mesh and the thickness.", "The cut leaves half of one plane on each side, and a face that ends in a whole plane can have very different values.", "The cut breaks 25.2 Ta–Ta (3.07 to 3.08 Å), 11.5 Ta–C (2.18 Å), 9.2 Al–Al (3.07 Å) and 9.2 Ta–Al (2.85 Å) bonds per nm², for the two new faces together.", "The slab is bare and stoichiometric. A learned potential (PET-OMat) chose its cut and starting positions, from which r²SCAN relaxed it. A reconstruction may have been missed, and no other thickness was tried.", "The values leave out spin–orbit coupling."], "values": {"surface_energy_J_per_m2": 2.51, "work_function_eV": 4.36, "tensile_surface_stress_averaged_over_directions_N_per_m": 1.6, "outer_atoms_move_out_from_slab_middle_A": {"C": -0.14}}, "structure": {"cell": {"a": 3.075, "c": 13.931}, "sites": [["Ta", "4f", "1/3", "2/3", 0.5904], ["Al", "2c", "1/3", "2/3", 0.25], ["C", "2a", 0, 0, 0]], "relaxed_in": "r²SCAN", "starting_structure": "a calculated one from the Materials Project", "slab": {"atoms": 64, "thickness_A": 10.5, "surface_cell": {"a": 6.15, "b": 14.27, "gamma": 83.8}}}, "ground_state": {"method": "r²SCAN", "program": "dft", "energy_above_hull_meV_per_atom": 5, "magnetic_order": "none"}, "notes_on_the_results": {"notes": ["Another cut of this face gives 2.6 J/m², as the mean of its two sides."]}, "run_times": {"this_property": ["The learned potential PET-OMat, screening and relaxations of candidate slabs, 3 runs (at most 112 atoms): from 55 s (1 face) to 2.4 min (13 faces) on 16 vCPUs (AMD EPYC), summing to 4.6 min.", "r²SCAN relaxation in a fixed cell (8 atoms, 144 k-points, cell with vacuum, 4 steps): 18 s on 4 vCPUs (AMD EPYC).", "r²SCAN relaxation in a fixed cell, 4 runs (cell with vacuum): from 1.9 min (32 atoms, 36 k-points, 5 steps) to 4.7 min (64 atoms, 18 k-points, 5 steps) on 16 vCPUs (AMD EPYC), summing to 13 min.", "r²SCAN single point, 4 runs (8 atoms): from 7 s (324 k-points, cell with vacuum) to 75 s (1,800 k-points) on 4 vCPUs (AMD EPYC), summing to 2.5 min.", "r²SCAN single point, 6 runs: from 28 s (16 atoms, 900 k-points) to 1.9 min (64 atoms, 36 k-points, cell with vacuum) on 16 vCPUs, summing to 6.3 min.", "Together these used 6.6 vCPU-hours.", "These runs were for 5 cuts of its faces together."]}}